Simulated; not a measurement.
{"material": "amorphous SiO₂/largely crystalline HfO₂ with an oxide layer of 50% Ce and 50% Gd, at 10.9×10¹⁴ cations/cm²", "family": "thinner and thicker dipole layers between amorphous silica and largely crystalline hafnia", "design": {"dopant": "Ce", "codopant": "Gd", "share": 50, "cations": 12}, "added_cations_1e14_per_cm2": {"Ce": 5.44, "Gd": 5.44}, "method": "Learned potentials made this structure. NEP89 quenched the two films, and PET-MAD relaxed them, and then, with every mass set to 25 u, melted the middle of the stack at 5000 K, held it at 3200 K for 4.5 ps, cooled it to 1400 K in 9 ps and then to 100 K, and relaxed it. r²SCAN in VASP at 420 eV (PAW, Γ point, dipole correction) then relaxed it for up to 12 steps, towards 0.12 eV/Å. Atoms tagged 0 stayed where the potentials put them, and those tagged 2 moved as one body. A threshold shift is the vacuum step of a blank, which is the same stack with a layer of HfO₂, less this stack's. The learned potential is poor for open 4f shells, so it melted Y in place of Gd, and only the DFT relaxation tells the two apart. There Gd is trivalent, with its 4f electrons held in the core, so their levels are left out of the gap. Our DFT code has no PAW file of Eu, Gd or Yb with 4f in the core, so VASP calculated these cells. The undoped ones are our DFT code's. The blank's layer has as many cations as this one. What HSE06 adds to the blank is taken from a blank with eight. No cell was tested for whether bonds still join the silica to the hafnia.", "check_against_measurements": "At this dose the method failed its check. With La, Al and Y, mean shifts from the blank were 0.37 V off, where predicting no shift gives 0.29, though the three came out in the measured order. From the stack with no layer, which wasn't the check's zero, they were 0.20 V off. The measured values were interpolated or scaled from other doses, and the other elements and quantities are unchecked at this one. No measured shift was compared for Ce. Measured with Gd alone, in other stacks: about −0.35 V from a cap of unknown dose, though +0.11 V without the gate's silicon overlayer (Caraveo-Frescas et al., Applied Physics Letters, 2012).", "limits": "There is no silicon channel, gate metal or fixed charge, and the layer was put at the interface by hand. The potentials have no explicit long-range electrostatics. PET-MAD's energies favour large dipoles more than r²SCAN's do, so it probably exaggerates differences between layers. The slab's free faces can set its gap. The melt's height is fixed by an assumed volume for each oxide, which the added thickness mostly repeats.", "note": "This is one small glass. Its step scatters from glass to glass by 0.6 to 1.2 V, depending on the layer, so only the mean of many is a prediction. A state's shares are of its weight inside VASP's PAW spheres, and another division would give other shares.", "zero_of_the_shifts": "The blank only adds HfO₂ to HfO₂, which should shift nothing, yet its vacuum step lies 0.41 ± 0.05 V from that of the stack with no layer, for an unknown cause. So the zero of these shifts is unsure by about that much, and those from the blank were mostly more negative than the measured ones.", "threshold_shift_of_all_cells_V": {"mean": -0.702, "standard_error": 0.07, "cells": 125, "mean_from_the_stack_with_no_layer": -0.285}, "r2SCAN": {"vacuum_step_hafnia_less_silica_eV": -1.585, "slab_gap_eV": 1.423, "highest_filled_state_shares": {"O": 0.96, "Si": 0.01, "Hf": 0.0, "Gd": 0.0, "Ce": 0.04}, "lowest_empty_state_shares": {"O": 0.03, "Si": 0.0, "Hf": 0.01, "Gd": 0.0, "Ce": 0.96}, "threshold_shift_V": -0.359, "largest_force_left_eV_per_angstrom": 0.278, "dopants": {"Ce": {"effective_coordination_number": 5.05, "oxygen_bond_angstrom": 2.21, "share_of_its_oxygens_on_Si": 0.33, "share_of_its_oxygens_on_Hf": 0.48}, "Gd": {"effective_coordination_number": 5.29, "oxygen_bond_angstrom": 2.288, "share_of_its_oxygens_on_Si": 0.32, "share_of_its_oxygens_on_Hf": 0.48}}, "Si_O_Si_bridges": 39, "oxygens_on_one_Si": 18, "O_O_bonds": 0}, "structure_from_the_learned_potentials": {"cell_angstrom": [10.5, 10.5, 31.0], "elements": "O O O O O Si Si O O O O O O O Si O O Si O O O Si Si Si Si O O Si O O O Si O Si O O O O O O O Si O O O Si O Si O O Si Si O O Si O Si O O Si Si O O O Si O Si O O Si O Si Hf Hf Hf Hf Hf O O O O Hf O O Hf O Hf Hf Hf O O O O Hf O Hf O O O O O O O O O O O O O O O Hf Hf O Hf O Hf O O O Hf O Hf O O O O Hf O Hf O Hf Hf Hf O O O O O O O O O Hf O Gd O Ce O Gd O O Gd Ce Ce O O Ce O O Gd O Gd O O O O O O Gd O Ce O Ce O O O", "tags": "111011110011111000011110100010110000011011011000010000010010110001100001212121212122212122111222111222212211211212212212111122111111212212212211111111111111111111111111111111111", "positions_angstrom": [[2.376, 4.124, 13.879], [2.557, 7.464, 10.482], [2.284, 4.828, 10.126], [6.349, 4.383, 5.863], [6.927, 9.017, 9.334], [2.138, 6.068, 11.196], [10.108, 4.929, 18.491], [5.792, 5.99, 12.006], [3.03, 7.819, 6.216], [0.044, 4.913, 8.594], [10.38, 0.452, 9.901], [8.176, 0.351, 14.15], [6.048, 2.665, 10.344], [4.472, 3.339, 12.427], [4.04, 7.79, 18.356], [4.617, 9.996, 6.384], [5.6, 1.878, 5.87], [1.66, 4.864, 8.65], [2.139, 3.711, 7.618], [3.315, 5.896, 12.322], [7.464, 7.75, 11.542], [5.602, 2.273, 11.854], [2.478, 8.817, 9.568], [7.954, 4.515, 6.128], [7.023, 6.222, 11.004], [3.749, 8.804, 8.565], [10.024, 2.492, 7.549], [2.183, 3.877, 5.997], [8.166, 5.202, 11.445], [4.959, 3.397, 7.943], [0.677, 6.026, 11.797], [8.058, 0.911, 12.682], [3.728, 3.622, 5.567], [8.817, 10.15, 6.264], [9.662, 0.844, 5.532], [1.021, 2.878, 5.402], [1.15, 9.013, 8.562], [3.14, 4.011, 16.811], [6.577, 6.43, 9.446], [2.187, 6.271, 8.055], [4.926, 0.812, 12.033], [3.772, 4.614, 13.257], [5.723, 0.973, 8.342], [9.397, 8.635, 10.105], [2.545, 9.939, 10.703], [6.803, 7.678, 8.415], [1.872, 5.429, 5.588], [10.202, 9.527, 9.046], [5.679, 7.827, 7.246], [2.578, 7.11, 18.336], [5.149, 3.364, 6.315], [10.038, 2.383, 5.922], [9.385, 9.998, 7.765], [8.171, 4.303, 7.743], [5.798, 0.552, 6.76], [3.621, 1.955, 9.872], [9.48, 3.697, 8.491], [8.848, 3.365, 5.382], [9.357, 1.709, 12.124], [4.233, 8.568, 7.051], [7.903, 8.999, 10.642], [9.312, 2.998, 9.944], [7.244, 10.468, 6.381], [8.555, 5.945, 5.611], [9.135, 7.288, 6.33], [4.346, 8.729, 17.088], [5.004, 2.24, 9.121], [8.223, 7.359, 7.689], [0.26, 7.228, 6.508], [1.817, 6.752, 6.544], [8.934, 8.699, 5.529], [10.177, 1.81, 10.705], [0.872, 1.273, 25.182], [2.235, 6.203, 20.337], [3.467, 3.023, 24.097], [9.089, 3.964, 15.871], [8.715, 6.523, 24.074], [6.029, 2.844, 20.798], [2.35, 4.771, 23.802], [6.806, 8.008, 20.671], [7.596, 4.774, 23.789], [2.279, 10.225, 20.356], [4.838, 3.027, 25.571], [7.28, 10.017, 25.607], [6.132, 1.271, 25.193], [9.268, 2.99, 21.937], [3.468, 6.524, 24.094], [4.926, 4.591, 21.408], [8.713, 10.022, 24.073], [2.024, 3.02, 25.618], [0.851, 10.138, 21.777], [4.124, 8.748, 19.715], [9.572, 8.603, 19.709], [6.132, 4.772, 25.191], [10.082, 3.022, 25.549], [0.876, 4.77, 25.184], [0.373, 3.589, 18.004], [3.721, 2.967, 22.032], [6.706, 4.489, 18.246], [4.877, 1.279, 23.612], [4.878, 8.273, 23.61], [7.281, 6.523, 25.605], [2.023, 6.523, 25.611], [6.626, 6.285, 16.106], [7.596, 8.272, 23.786], [10.124, 1.276, 23.592], [7.386, 8.462, 18.182], [9.05, 4.592, 19.693], [10.125, 8.277, 23.594], [3.7, 4.752, 19.798], [0.995, 1.424, 19.948], [6.134, 8.27, 25.189], [2.09, 2.778, 15.364], [7.28, 3.024, 25.607], [0.876, 8.274, 25.182], [9.156, 4.981, 14.155], [3.465, 10.026, 24.094], [4.836, 10.026, 25.566], [3.858, 6.569, 21.762], [2.022, 10.023, 25.615], [10.366, 8.234, 21.56], [8.985, 6.581, 21.918], [4.919, 1.349, 21.456], [2.192, 1.64, 17.163], [10.083, 6.524, 25.548], [4.836, 6.524, 25.57], [5.48, 2.375, 17.173], [7.636, 9.704, 19.825], [9.254, 5.448, 17.214], [0.608, 8.318, 18.343], [0.954, 6.427, 21.871], [10.051, 4.878, 21.52], [8.714, 3.024, 24.074], [9.976, 1.131, 21.371], [2.349, 1.275, 23.799], [10.125, 4.771, 23.596], [8.842, 9.958, 21.875], [2.352, 8.276, 23.801], [4.875, 4.777, 23.611], [1.26, 4.345, 20.5], [10.08, 10.028, 25.548], [7.596, 1.272, 23.796], [3.7, 1.207, 19.791], [5.101, 8.479, 21.507], [0.425, 6.242, 18.979], [7.228, 2.476, 18.869], [8.861, 0.98, 19.628], [2.406, 3.102, 18.937], [8.51, 2.164, 16.957], [6.946, 5.719, 13.963], [1.566, 8.235, 20.363], [10.139, 9.487, 17.129], [10.468, 1.035, 17.652], [5.229, 4.734, 16.727], [4.434, 0.488, 17.536], [0.987, 2.546, 11.262], [6.318, 0.429, 18.82], [2.793, 1.233, 11.877], [0.139, 2.787, 15.355], [6.928, 2.153, 12.824], [9.988, 4.387, 12.255], [3.407, 9.012, 13.488], [6.379, 8.441, 16.172], [4.813, 5.052, 14.404], [7.722, 10.353, 11.487], [5.156, 6.638, 18.382], [6.139, 7.889, 14.036], [6.169, 10.257, 21.387], [3.663, 10.03, 21.956], [6.934, 1.644, 15.413], [1.865, 9.867, 18.429], [7.295, 6.395, 19.151], [2.595, 1.42, 14.021], [4.715, 8.195, 12.528], [5.655, 0.026, 15.893], [7.133, 3.805, 15.286], [6.524, 5.498, 20.87]]}, "structure_after_r2SCAN": {"cell_angstrom": [10.5, 10.5, 31.0], "elements": "O O O O O Si Si O O O O O O O Si O O Si O O O Si Si Si Si O O Si O O O Si O Si O O O O O O O Si O O O Si O Si O O Si Si O O Si O Si O O Si Si O O O Si O Si O O Si O Si Hf Hf Hf Hf Hf O O O O Hf O O Hf O Hf Hf Hf O O O O Hf O Hf O O O O O O O O O O O O O O O Hf Hf O Hf O Hf O O O Hf O Hf O O O O Hf O Hf O Hf Hf Hf O O O O O O O O O Hf O Gd O Ce O Gd O O Gd Ce Ce O O Ce O O Gd O Gd O O O O O O Gd O Ce O Ce O O O", "tags": "111011110011111000011110100010110000011011011000010000010010110001100001212121212122212122111222111222212211211212212212111122111111212212212211111111111111111111111111111111111", "positions_angstrom": [[2.14, 4.002, 13.727], [2.559, 7.459, 10.469], [2.232, 4.825, 10.148], [6.349, 4.383, 5.863], [6.901, 9.029, 9.313], [2.082, 6.085, 11.192], [9.708, 4.785, 18.338], [5.77, 5.924, 11.971], [3.03, 7.819, 6.216], [0.044, 4.913, 8.594], [10.37, 0.436, 9.904], [7.948, 0.353, 14.092], [6.053, 2.722, 10.298], [4.391, 3.317, 12.394], [3.679, 7.686, 18.214], [4.617, 9.996, 6.384], [5.6, 1.878, 5.87], [1.66, 4.864, 8.65], [2.139, 3.711, 7.618], [3.243, 5.877, 12.332], [7.38, 7.764, 11.522], [5.56, 2.32, 11.781], [2.469, 8.808, 9.544], [7.954, 4.515, 6.128], [7.019, 6.202, 10.992], [3.749, 8.804, 8.565], [10.024, 2.492, 7.549], [2.183, 3.877, 5.997], [8.205, 5.221, 11.379], [4.959, 3.397, 7.943], [0.625, 6.096, 11.796], [7.99, 0.938, 12.625], [3.728, 3.622, 5.567], [8.817, 10.15, 6.264], [9.662, 0.844, 5.532], [1.021, 2.878, 5.402], [1.15, 9.013, 8.562], [2.718, 3.912, 16.758], [6.547, 6.437, 9.442], [2.187, 6.271, 8.055], [4.996, 0.821, 12.044], [3.585, 4.527, 13.215], [5.723, 0.973, 8.342], [9.368, 8.628, 10.092], [2.505, 9.957, 10.637], [6.803, 7.678, 8.415], [1.872, 5.429, 5.588], [10.202, 9.527, 9.046], [5.679, 7.827, 7.246], [2.195, 7.042, 18.127], [5.149, 3.364, 6.315], [10.038, 2.383, 5.922], [9.385, 9.998, 7.765], [8.171, 4.303, 7.743], [5.798, 0.552, 6.76], [3.661, 1.929, 9.932], [9.48, 3.697, 8.491], [8.848, 3.365, 5.382], [9.345, 1.673, 12.128], [4.233, 8.568, 7.051], [7.873, 9.003, 10.622], [9.387, 2.997, 9.962], [7.244, 10.468, 6.381], [8.555, 5.945, 5.611], [9.135, 7.288, 6.33], [4.126, 8.588, 16.959], [4.996, 2.239, 9.11], [8.223, 7.359, 7.689], [0.26, 7.228, 6.508], [1.817, 6.752, 6.544], [8.934, 8.699, 5.529], [10.214, 1.782, 10.73], [0.436, 1.103, 25.002], [1.836, 6.055, 20.139], [3.031, 2.853, 23.917], [8.873, 3.736, 15.822], [8.279, 6.353, 23.894], [5.568, 2.679, 20.635], [1.914, 4.601, 23.622], [6.369, 7.872, 20.626], [7.159, 4.604, 23.609], [1.844, 10.057, 20.18], [4.402, 2.857, 25.39], [6.844, 9.847, 25.427], [5.696, 1.101, 25.013], [8.86, 2.821, 21.764], [3.032, 6.354, 23.914], [4.494, 4.414, 21.253], [8.277, 9.852, 23.893], [1.588, 2.85, 25.438], [0.422, 9.957, 21.599], [3.671, 8.68, 19.554], [9.171, 8.397, 19.584], [5.696, 4.602, 25.01], [9.646, 2.852, 25.369], [0.44, 4.6, 25.004], [-0.07, 3.445, 17.769], [3.271, 2.798, 21.858], [6.29, 4.368, 18.231], [4.441, 1.109, 23.432], [4.441, 8.103, 23.43], [6.845, 6.353, 25.425], [1.587, 6.353, 25.431], [6.224, 6.276, 16.142], [7.16, 8.102, 23.606], [9.688, 1.106, 23.412], [7.023, 8.302, 18.196], [8.671, 4.454, 19.552], [9.689, 8.107, 23.414], [3.274, 4.574, 19.638], [0.615, 1.314, 19.859], [5.698, 8.1, 25.009], [1.857, 2.704, 15.306], [6.844, 2.854, 25.427], [0.44, 8.104, 25.002], [9.005, 4.82, 14.16], [3.029, 9.856, 23.913], [4.4, 9.856, 25.385], [3.422, 6.415, 21.582], [1.586, 9.853, 25.434], [9.984, 8.054, 21.4], [8.582, 6.404, 21.732], [4.469, 1.189, 21.289], [1.868, 1.488, 17.05], [9.647, 6.354, 25.368], [4.4, 6.354, 25.39], [5.068, 2.283, 17.033], [7.226, 9.561, 19.778], [8.834, 5.301, 17.075], [0.157, 8.134, 18.173], [0.55, 6.254, 21.675], [9.654, 4.711, 21.366], [8.277, 2.854, 23.894], [9.577, 0.969, 21.213], [1.913, 1.105, 23.619], [9.688, 4.601, 23.416], [8.416, 9.804, 21.71], [1.915, 8.106, 23.621], [4.439, 4.607, 23.431], [0.824, 4.199, 20.287], [9.644, 9.858, 25.367], [7.16, 1.102, 23.616], [3.275, 1.032, 19.607], [4.632, 8.331, 21.347], [0.072, 6.082, 18.786], [6.846, 2.3, 18.701], [8.482, 0.782, 19.482], [1.991, 2.915, 18.822], [8.133, 1.961, 16.759], [6.796, 5.633, 14.006], [1.172, 8.066, 20.197], [9.628, 9.199, 16.915], [10.096, 0.795, 17.354], [4.861, 4.705, 16.721], [4.09, 0.358, 17.35], [1.04, 2.428, 11.35], [5.922, 0.252, 18.687], [2.834, 1.071, 11.976], [-0.096, 2.519, 15.221], [6.918, 2.254, 12.73], [10.001, 4.368, 12.282], [3.375, 9.213, 13.133], [6.313, 8.459, 16.108], [4.575, 4.934, 14.414], [7.684, 10.371, 11.435], [4.735, 6.498, 18.435], [6.023, 7.814, 13.986], [5.716, 10.114, 21.241], [3.215, 9.884, 21.794], [6.486, 1.65, 15.138], [1.279, 9.765, 18.277], [6.927, 6.254, 19.153], [2.77, 1.393, 14.205], [4.702, 8.133, 12.399], [5.362, -0.077, 15.753], [6.898, 3.8, 15.322], [6.111, 5.334, 20.856]]}, "run_times": ["melt and quench of 2 cells with the learned potential PET-MAD, 64 runs (177 atoms): 2,506 to 5,642 s each on 4 vCPUs (AMD EPYC, Intel Xeon).", "r²SCAN relaxation in VASP, 128 runs (177 atoms): 2,319 to 20,330 s each on 16 vCPUs (AMD EPYC, Intel Xeon).", "HSE06 single point in VASP, 4 runs (177 atoms): 1,984 to 5,320 s each on 16 vCPUs (AMD EPYC)."]}